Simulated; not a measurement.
{"formula": "SrPdP", "space_group": "Pmc2_1", "property": "effective masses", "method": {"name": "r²SCAN without spin–orbit coupling or phonons, as the bare bands' conductivity masses, averaged over each edge's carriers at 300 K", "program": "The DFT code and BoltzTraP2 26.3.1", "known_error": "Our tests don't cover masses that fail their checks, or that are from a gap under 0.1 eV."}, "notes": ["Carrier masses, by BoltzTraP2 on the DFT code's bands in r²SCAN without spin–orbit coupling, whose gap is 0.10 eV. They are averaged over the carriers in all of a band edge's valleys at 300 K, with one relaxation time. Below, k is in the reciprocal axes of the conventional cell. The figures in these notes are only a guide, and aren't given as values."], "caution": "Some of these results are doubtful; see the notes after them.", "values": {"electron_mass_mₑ": null, "hole_mass_mₑ": null}, "structure": {"cell": {"a": 4.563, "b": 8.48, "c": 6.821}, "sites": [["Sr", "2a", 0, 0.0979, 0], ["Sr", "2a", 0, 0.3749, 0.4517], ["Pd", "2b", 0.5, 0.153, 0.6872], ["Pd", "2b", 0.5, 0.3447, 0.0849], ["P", "2b", 0.5, 0.1223, 0.3245], ["P", "2b", 0.5, 0.4176, 0.7604]], "relaxed_in": "r²SCAN", "starting_structure": "a calculated one from the Alexandria database"}, "ground_state": {"method": "r²SCAN", "program": "dft", "energy_above_hull_meV_per_atom": 17, "magnetic_order": "none"}, "notes_on_the_results": {"notes": ["Electrons, whose edge lies at a point near k = (0, 0.38, 0): 0.20 mₑ along c, 0.32 along b and 2.89 along a, with a harmonic mean of 0.35. Their density-of-states mass, with all bands and valleys, is 0.84 mₑ. At the edge's own wavevector, the next band lies 1.01 eV higher. Among the states within 0.1 eV of the edge, that vertical distance falls to about 0.77 eV.", "Holes, whose edge lies at a point near k = (0, 0.31, 0): 0.68 mₑ along c, 0.88 along b and 0.89 along a, with a harmonic mean of 0.80. Their density-of-states mass, with all bands and valleys, is 1.13 mₑ. At the edge's own wavevector, the next band lies 0.57 eV lower. Among the states within 0.1 eV of the edge, that vertical distance falls to about 0.35 eV.", "With a gap under 0.1 eV the masses are unsure, since a slight error in the levels could close it, or change a light mass greatly.", "The remaining notes are on the crystal's structure and ground state.", "The crystal lies 17 meV per atom above another structure of this formula, one built by analogy with a form of SrPdAs, in space group P6_3/mmc.", "In r²SCAN, a gap as narrow as this crystal's is often half the real one, or less."]}, "run_times": {"this_property": ["r²SCAN single point with band energies, 2 runs (12 atoms, 90 k-points): 20 s (bands at 1 k-point) and 46 s (bands at 45 k-points) on 4 vCPUs (Intel Xeon).", "r²SCAN single point with band energies, 5 runs (12 atoms, 90 k-points): from 9 s (bands at 263 k-points) to 33 s (bands at 320 k-points) on 16 vCPUs, summing to 2.1 min.", "BoltzTraP2, band interpolation and Boltzmann transport (12 atoms, 4 bands, 788 irreducible k-points): 16 s on 4 vCPUs (AMD EPYC).", "Together these used 40 vCPU-minutes."]}}